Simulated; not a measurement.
{"formula": "Na2TlSbBr6", "space_group": "R3", "property": "effective masses", "method": {"name": "r²SCAN+rVV10 without spin–orbit coupling or phonons, as the bare bands' conductivity masses, averaged over each edge's carriers at 300 K", "program": "The DFT code and BoltzTraP2 26.3.1", "known_error": "Without spin–orbit coupling, masses in compounds of Tl, Pb, Bi, Po or At can be far off, and in our tests on two lead chalcogenides were about four times the measured ones or more."}, "notes": ["A carrier's mass is the harmonic mean over directions.", "The distance to the next band is the least at one k-point, among the states within 0.1 eV of the edge.", "Spin–orbit coupling on its heavy atoms can change the masses markedly.", "Coordinates of k are in the reciprocal axes of the conventional cell.", "The remaining notes are on the crystal's structure and ground state.", "Without spin–orbit coupling, the gap in r²SCAN+rVV10 of a halide of Tl or Pb is typically about 10% too narrow.", "With spin–orbit coupling a gap in r²SCAN+rVV10 is usually too narrow, so it needn't be nearer the real one than the gap without."], "structure": {"cell": {"a": 7.452, "c": 20.242}, "sites": [["Na", "3a", 0, 0, 0], ["Na", "3a", 0, 0, 0.4799], ["Tl", "3a", 0, 0, 0.1918], ["Sb", "3a", 0, 0, 0.672], ["Br", "9b", 0.0012, 0.3439, 0.4134], ["Br", "9b", 0.0198, 0.6112, 0.2523]], "relaxed_in": "r²SCAN+rVV10", "starting_structure": "a calculated one from the Alexandria database"}, "values": {"electron_mass_mₑ": 1.6, "electron_masses_by_direction_mₑ": {"in the ab plane": 1.7, "along c": 1.5}, "electron_density_of_states_mass_mₑ": 6.8, "effective_density_of_conduction_states_at_300_K_per_cm3": 4.5e+20, "conduction_bottom_at": "near k = (0.31, −0.26, 0.46)", "distance_to_the_next_conduction_band_eV": 0.0, "hole_mass_mₑ": 0.88, "hole_masses_by_direction_mₑ": {"in the ab plane": 0.88, "along c": 0.89}, "hole_density_of_states_mass_mₑ": 0.84, "effective_density_of_valence_states_at_300_K_per_cm3": 1.9e+19, "valence_top_at": "Γ", "distance_to_the_next_valence_band_eV": 0.82}, "ground_state": {"method": "r²SCAN+rVV10", "program": "dft", "energy_above_hull_meV_per_atom": 38, "magnetic_order": "none"}, "run_times": {"this_property": ["r²SCAN+rVV10 single point with band energies, 2 runs (10 atoms, 3×3×3 k-mesh): 7 s (bands at 1 k-point) and 29 s (bands at 35 k-points) on 4 vCPUs (Intel Xeon).", "r²SCAN+rVV10 single point with band energies, 4 runs (10 atoms, 3×3×3 k-mesh): from 16 s (bands at 263 k-points) to 38 s (bands at 320 k-points) on 16 vCPUs (Intel Xeon), summing to 1.8 min.", "BoltzTraP2, band interpolation and Boltzmann transport (10 atoms, 4 bands, 520 irreducible k-points): 6 s on 4 vCPUs (AMD EPYC).", "Together these used 31 vCPU-minutes."]}}